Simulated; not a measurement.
{"formula": "Sc4Co7Ge6", "space_group": "Im-3m", "property": "electron–phonon coupling and superconductivity", "method": {"name": "An attempt at harmonic phonons and their coupling to the electrons by linear response in r²SCAN, without spin–orbit coupling, and then at the isotropic Eliashberg equations, with an assumed μ* of 0.13, the conventional value (arXiv:cond-mat/9604124), which we take at the phonons' root mean square energy", "program": "dft", "known_error": "In our tests on 39 superconductors it gave 0.3 to 5.5 times the measured transition temperature, and typically 1.3 times, on 20 its λ was typically 1.5 times the value inferred from experiment, and a few metals that hardly superconduct, or don't, got transitions of up to 12 K."}, "notes": ["The remaining notes are on the crystal's structure and ground state.", "r²SCAN can give a metal moments that are too large, or that the real one lacks, and can choose the wrong order."], "caution": "Some of these results are doubtful; see the notes after them.", "structure": {"cell": {"a": 7.806}, "sites": [["Sc", "8c", 0.25, 0.25, 0.25], ["Co", "2a", 0, 0, 0], ["Co", "12d", 0.25, 0, 0.5], ["Ge", "12e", 0.3155, 0, 0]], "relaxed_in": "r²SCAN", "starting_structure": "a calculated one from the Materials Project"}, "values": {"electron_phonon_coupling_lambda": null, "superconducting_temperature_K": null}, "ground_state": {"method": "r²SCAN", "program": "dft", "energy_above_hull_meV_per_atom": 0, "magnetic_order": "antiferromagnetic"}, "notes_on_the_results": {"notes": ["No value is given. The ground state has moments, which a run in PBEsol didn't keep, and this calculation is of the crystal without them.", "The run's numbers follow all the same. They may be far off.", "The DFT code relaxed the crystal again in r²SCAN, where its volume is 0.8% smaller. Linear response gave its harmonic phonons and their coupling to the electrons, on a mesh that stands for a supercell 13 Å wide. The electrons' smearing of 0.4 eV, with which the phonons were calculated, can hide a weak charge-density wave.", "Coupling: λ = 0.20, with 0.55 states per eV per atom at r²SCAN's Fermi level. The phonons that couple have a logarithmic mean of 22.5 meV and a root mean square of 24.7 meV, so λ⟨ω²⟩ = 120 meV². That product goes inversely as the mass of the atoms that move, so it compares the strength of scattering only between crystals of like masses. The highest phonon is 39.5 meV.", "Phonons under 23.4 meV give half of λ. By wavevector, the 47% of the zone that couples most strongly gives half. The three lowest of the 51 branches give 5%. By the atoms that move, Sc gives 0.04, Co gives 0.08 and Ge gives 0.07.", "Transition: the isotropic Eliashberg equations give none down to 0.1 K with an assumed repulsion of μ* = 0.13, or even 0.10.", "The coupling makes the electrons 1 + λ = 1.20 times as heavy, and with that their heat capacity over the temperature is γ = 26.27 mJ/(mol K²) per formula unit. The bands alone give a plasma energy of E = 2.3 eV and a Fermi speed of v = 0.22 × 10⁶ m/s, in the mean over directions. With no isotropic transition, no gap, penetration depth or coherence length is given.", "With an eighth of the points on the mesh for the Fermi surface, λ comes out 6% higher. That is usually mostly the coarser mesh's own error, and no error bar. The full mesh's density of states is within 3% of the converged one. The phonons' own mesh wasn't refined.", "The remaining notes are on the crystal's structure and ground state.", "A non-collinear magnetic order, of which none was calculated, is likely to be lower.", "In its magnetic order, a distortion strains the crystal by up to 0.2%, which is averaged out in the structure that is given."]}, "run_times": {"this_property": ["r²SCAN single point, 2 runs (17 atoms): 11 s (32 k-points) and 24 s (8×8×8 k-mesh) on 4 vCPUs.", "r²SCAN relaxation (17 atoms, 6×6×6 k-mesh, 4 steps): 17 s on 16 vCPUs (AMD EPYC).", "r²SCAN DFPT electron–phonon coupling with its ground state, Boltzmann resistivity and Eliashberg equations (17 atoms, 4×4×4 k-mesh, 2×2×2 q-mesh, 12×12×12 fine k- and q-mesh): 91 min on 60 vCPUs (Intel Xeon).", "Together these used 91 vCPU-hours."]}}